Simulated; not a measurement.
{"formula": "NiRh2Ir", "space_group": "Pmmm", "property": "electric field gradients and quadrupole couplings", "method": {"name": "r²SCAN", "program": "our DFT code", "known_error": "These runs use our DFT code's usual PAW data, as the ground state did."}, "notes": ["The gradients are for atoms at rest. Vzz is the tensor's principal value of largest size. A coupling is the size of eQVzz/h, for the isotope's tabulated quadrupole moment Q (Stone, IAEA, INDC(NDS)-0833, 2021).", "Spin–orbit coupling is left out, which can move the gradients at and beside Ir. In our tests it moved some heavy elements' by next to nothing, and Bi's in Bi₂Se₃ by over half.", "The gradients are those of the magnetic state, whose order, uneven filling of the orbitals or slight distortion can give a site a gradient or an asymmetry that the structure's symmetry forbids. Where it makes a site's atoms differ, the largest is given. An NQR line leaves out the hyperfine field of that order, which would split it.", "The remaining notes are on the crystal's structure and ground state.", "r²SCAN can give a metal moments that are too large, or that the real one lacks, and can choose the wrong order."], "caution": "Some of these results are doubtful; see the notes after them.", "structure": {"cell": {"a": 2.679, "b": 3.741, "c": 5.257}, "sites": [["Ni", "1a", 0, 0, 0], ["Rh", "2t", 0.5, 0.5, 0.2457], ["Ir", "1c", 0, 0, 0.5]], "relaxed_in": "r²SCAN", "starting_structure": "a calculated one from the Alexandria database"}, "values": {"sites": {"Ni": {"Vzz_1e21_V_per_m2": -4.24, "asymmetry": 0.69, "isotope": "61Ni", "quadrupole_coupling_size_MHz": 16.6, "highest_NQR_line_MHz": 8.93}, "Rh": {"Vzz_1e21_V_per_m2": -1.7, "asymmetry": 0.62}, "Ir": {"Vzz_1e21_V_per_m2": -1.86, "asymmetry": 0.46, "Vzz_axis": "along c (towards a neighbouring Ni)", "isotope": "191Ir", "quadrupole_coupling_size_MHz": 36.8, "highest_NQR_line_MHz": 19.0}}}, "ground_state": {"method": "r²SCAN", "program": "our DFT code", "energy_above_hull_meV_per_atom": 28, "magnetic_order": "antiferromagnetic"}, "notes_on_the_results": {"notes": ["By Löwdin's projections in our DFT code, Ir's d orbitals hold 7.84 electrons, and dxy + dx²−y² − (dxz + dyz)/2 − dz² is −0.09, with z along the axis of Vzz. These counts move charge from anions to cations, so they compare only between sites with like neighbours, and to about 0.03 electron. A positive imbalance makes Vzz more positive, but uneven p orbitals, which aren't counted, often outweigh it.", "The gradient at Ir is less sure than the known error says.", "The gradient at Ni is less sure than the known error says. In our repeats of gradients over 0.3 × 10²¹ V/m² that passed our other checks, our DFT code's and VASP's sizes differed by over a quarter at 17 of 48 sites of Ni, against 4% of the sites of most other elements.", "At Ni and Rh, a coarser mesh of k-points may change the gradient by up to a quarter, or by 0.04 × 10²¹ V/m² where it is small."]}, "run_times": {"this_property": ["Our DFT code, r²SCAN single point with electric field gradients (8 atoms, 3,876 k-points, spin-polarised): 2.4 min on 16 vCPUs (Intel Xeon).", "Our DFT code, r²SCAN single point with electric field gradients on a coarser k-mesh as a check (8 atoms, 1,800 k-points, spin-polarised): 80 s on 16 vCPUs (Intel Xeon).", "Our DFT code, r²SCAN single point (8 atoms, 2,090 k-points, spin-polarised): 57 s on 16 vCPUs (AMD EPYC).", "Together these used 75 vCPU-minutes."]}}